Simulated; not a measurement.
{"material": "amorphous Ge₂₀Te₅₀Se₂₅S₅", "nominal_atomic_percent": {"Ge": 20.0, "S": 5.0, "Se": 25.0, "Te": 50.0}, "how_its_cells_were_made": "A learned potential (a NEP) cooled 6 melts of about 100 atoms (starting temperature 1200 K) at 0.7 K/ps, under 0.3 GPa, and another, PET-MAD, annealed them. VASP, in r²SCAN+rVV10 without spin, then relaxed each glass's atoms and volume at 0 K. The melts were cooled under a load, which was chosen to bring six trial glasses near their measured densities. So fast a quench leaves more disorder than a real glass has, and the composition may really crystallise or unmix.", "cell": "Number 3 of 6. One cell's values scatter about the glass's.", "atoms_in_the_cell": {"Ge": 20, "S": 5, "Se": 25, "Te": 50}, "structure": {"method": "A learned potential's quench, last relaxed in r²SCAN+rVV10 by our DFT code.", "cubic_cell_side_angstrom": 14.938, "positions_angstrom": {"Ge": [[13.21, 10.73, 0.63], [12.77, 0.83, 7.01], [6.69, 8.88, 11.69], [12.73, 9.46, 12.24], [8.63, 3.31, 11.66], [7.88, 11.24, 14.36], [3.28, 4.44, 14.39], [6.09, 3.93, 13.31], [6.07, 8.19, 5.81], [0.78, 13.0, 14.24], [4.14, 12.28, 13.64], [9.13, 3.02, 3.85], [9.65, 9.78, 4.7], [4.94, 11.81, 10.0], [12.88, 11.36, 4.1], [6.87, 11.12, 6.89], [10.01, 5.99, 4.56], [2.94, 14.68, 8.66], [13.37, 0.21, 3.67], [10.37, 1.96, 9.65]], "S": [[10.68, 2.4, 11.86], [4.36, 5.16, 12.52], [4.98, 9.97, 6.64], [6.94, 12.17, 8.86], [2.84, 13.92, 14.57]], "Se": [[5.76, 11.89, 0.49], [11.18, 11.18, 5.8], [10.89, 14.67, 6.2], [8.61, 3.56, 9.3], [12.38, 2.6, 8.56], [11.28, 4.17, 3.67], [7.96, 10.82, 3.37], [0.42, 11.65, 1.2], [10.64, 8.34, 12.45], [13.06, 10.06, 9.93], [7.89, 5.19, 3.83], [7.85, 10.92, 12.01], [6.12, 5.99, 6.84], [8.36, 9.12, 6.69], [3.13, 12.29, 8.54], [11.6, 11.63, 2.13], [12.32, 11.49, 13.48], [14.27, 13.19, 4.69], [5.15, 3.32, 0.44], [13.99, 1.9, 5.27], [4.92, 0.79, 9.37], [6.81, 1.91, 12.29], [10.64, 8.02, 3.44], [5.02, 13.44, 11.74], [8.05, 5.21, 12.99]], "Te": [[4.37, 13.69, 5.48], [3.49, 1.86, 11.37], [0.56, 8.42, 7.98], [1.07, 11.7, 12.0], [0.68, 4.65, 9.93], [3.68, 10.06, 2.84], [13.3, 8.14, 0.8], [12.74, 13.95, 10.58], [8.26, 8.87, 0.47], [2.98, 3.89, 8.61], [1.58, 2.52, 13.81], [7.54, 12.77, 4.98], [2.14, 0.28, 6.27], [7.0, 14.4, 1.27], [4.55, 9.29, 10.23], [5.24, 3.42, 3.76], [5.75, 2.68, 6.34], [11.47, 8.39, 8.73], [1.97, 10.76, 4.87], [2.43, 6.42, 0.89], [2.37, 7.42, 6.05], [5.75, 6.07, 9.36], [3.97, 14.25, 2.81], [10.86, 4.88, 14.59], [10.88, 1.37, 0.7], [8.34, 2.15, 1.36], [14.63, 8.06, 13.35], [13.06, 6.61, 7.32], [14.79, 1.1, 1.65], [13.86, 14.86, 14.28], [2.95, 2.06, 2.89], [4.85, 7.64, 3.47], [2.1, 4.68, 6.1], [1.29, 4.78, 2.76], [1.48, 7.24, 10.35], [14.6, 4.39, 13.15], [2.71, 10.12, 13.52], [10.46, 12.68, 9.84], [14.54, 9.36, 4.51], [1.14, 0.64, 10.31], [8.11, 7.42, 10.07], [14.21, 13.89, 8.23], [8.8, 14.88, 9.34], [11.34, 5.92, 12.1], [13.43, 4.67, 0.72], [8.32, 1.6, 6.02], [6.01, 8.01, 14.12], [9.3, 13.37, 14.75], [10.78, 0.27, 3.44], [10.27, 5.82, 7.12]]}}, "density": {"method": "The volume that VASP's r²SCAN+rVV10 gave after the learned potential's quench.", "known_error": "It was about 4% under the measured density in 32 chalcogenide glasses and films.", "g_per_cm3": 4.96}, "thermal_conductivity": {"method": "Calculated by the harmonic theory of Allen and Feldman, in r²SCAN+rVV10 without spin, by our plane-wave PAW DFT code. That relaxed the cell's atoms again at its volume, to 0.003 eV/Å, and found its force constants by perturbation theory, at 300 eV and Γ. They were interpolated to 4×4×4 wavevectors, with the long-ranged forces of the Born charges. A mode's diffusivity sums its couplings to the others by the heat flux, and we gave that sum's delta function a Gaussian's standard deviation of 0.31 meV, which is four spacings of the lower half of the modes. The modes have Bose–Einstein statistics, and the structure is frozen at every temperature. Anharmonicity, the long free paths of sound waves, any electrons' heat and a film's interfaces are left out.", "known_error": "It usually reads low, and it failed its check on changes. For about 35 chalcogenide glasses and films at room temperature, it gave a median of about 0.75 of the measured value, and 0.6 to 1.15 for eight in ten. Most bulk selenides read about 0.7, as did Ge₂Sb₂Te₅, the best-measured film, while one laboratory's films and two Te-rich glasses mostly read high. It followed the changes among bulk Ge–Ga–Se glasses, but among like tellurides it did worse than assuming none. Other temperatures are unchecked, and many such glasses soften or crystallise below 600 K.", "at_300_k_w_per_m_k": 0.126, "along_x_y_and_z_at_300_k_w_per_m_k": [0.129, 0.116, 0.132], "by_temperature_w_per_m_k": {"100 K": 0.118, "150 K": 0.122, "200 K": 0.124, "250 K": 0.125, "300 K": 0.126, "400 K": 0.126, "500 K": 0.127, "600 K": 0.127}}, "dielectric_response": {"method": "Perturbation theory in r²SCAN+rVV10 by our DFT code, on one shifted k-point, with the ions' part from the harmonic modes at Γ. One soft mode can dominate that part in a cell.", "known_error": "These weren't checked against measurements, and defect levels in a quenched cell's gap can inflate them. In 99 chalcogenide cells the electronic constant was a median 6% above that of a method in VASP, and the static one 9%. In this cell, the program warned that the k-points may be too few for this response.", "electronic_dielectric_constant": 11.5, "static_dielectric_constant": 19.2, "mean_born_charges_e": {"Ge": 2.52, "S": -1.95, "Se": -1.57, "Te": -0.03}}, "run_times": ["r²SCAN+rVV10 relaxation, perturbation theory with a field and Allen–Feldman sums in our DFT code (100 atoms): 2,664 s on 16 vCPUs (AMD EPYC)."]}